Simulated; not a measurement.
{"formula": "Sc6PtAs2Se3", "space_group": "C2/m", "property": "Bader charges", "method": {"name": "r²SCAN, with Bader's analysis of the density", "program": "our DFT code", "known_error": "In our tests on over 100 crystals, our DFT code's and VASP's mean charges of an element differed by 0.01 e in the median, and by about 0.3 e at most, in perchlorates, where our DFT code's match a calculation with all the electrons."}, "notes": ["A Bader charge is not an oxidation state: in a salt it's usually smaller, and in an alloy it also counts how the atoms share the space.", "Our own script averages the atoms' charges, and gives any maximum of the density on a bond between two like atoms of a non-metal or metalloid to those atoms.", "Electrons between the atoms, as in an electride, count as an atom's unless the density has a maximum there.", "The values leave out spin–orbit coupling."], "values": {"mean_charges_e": {"Sc": 1.66, "Pt": -2.07, "As": -1.78, "Se": -1.43}, "mean_basin_volumes_Å3": {"Sc": 11.1, "Pt": 31.6, "As": 29.6, "Se": 29.7}}, "structure": {"cell": {"a": 16.989, "b": 3.838, "c": 7.791, "beta": 103.81}, "sites": [["Sc", "4i", 0.1635, 0, 0.0885], ["Sc", "4i", 0.1702, 0, 0.5755], ["Sc", "4i", 0.4984, 0, 0.7623], ["Pt", "2a", 0, 0, 0], ["As", "4i", 0.3335, 0, 0.6663], ["Se", "2c", 0, 0, 0.5], ["Se", "4i", 0.3308, 0, 0.1682]], "relaxed_in": "r²SCAN", "starting_structure": "a calculated one from the Alexandria database"}, "ground_state": {"method": "r²SCAN", "program": "our DFT code", "energy_above_hull_meV_per_atom": 52, "magnetic_order": "none"}, "run_times": {"this_property": ["Our DFT code, r²SCAN single point with Bader charges (12 atoms, 405 k-points): 22 s on 16 vCPUs (AMD EPYC)."]}}